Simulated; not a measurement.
{"formula": "BaSmCuTeSe2", "space_group": "Cmcm", "property": "relaxed structure and formation energy", "method": {"name": "r²SCAN+rVV10", "program": "our DFT code"}, "notes": ["A learned potential took the relaxation's first steps, and DFT finished it. No distortion of lower symmetry was looked for, except any that an order of spins or orbitals brings, so the crystal may be unstable against one.", "The values with spin–orbit coupling rest on a further run, with no atom moved. All the others leave it out.", "The hull is built from a list of measured and predicted phases of these elements, in the same method. Most of those were relaxed by a learned potential and then loosely by DFT, which in a few left the potential's cell as it was.", "Our list of phases has no other structure of this formula, so none was compared.", "Sm is calculated as trivalent, with its 4f electrons held in the core, so their moment and levels are left out. Its PAW file is pslibrary's, regenerated with an added f projector that was set by agreement with VASP.", "Holding 4f in the core leaves false steps in formation energy from one lanthanide to the next. The energy above the hull mostly cancels these steps. A frozen 4f shell overstates the lanthanides' contraction. In our r²SCAN tests against measured cells, insulators' volumes were typically 2% too large with Pr or Nd and 1 to 2% too small with Dy to Tm, against 0.5% too large with Y, La or Lu. Sm's empty 4f level may really lie below the conduction band, and narrow the gap.", "r²SCAN+rVV10 puts Cu's and Ag's filled d levels too high, so such a compound's gap is typically 0.6 to 1.1 eV too narrow, and can close.", "Its values with spin–orbit coupling are our DFT code's without it, plus the changes that VASP finds in r²SCAN, since our DFT code can't add it with our PAW files that hold 4f electrons in the core."], "structure": {"cell": {"a": 4.251, "b": 14.401, "c": 11.295}, "sites": [["Ba", "4c", 0, 0.2318, 0.25], ["Sm", "4a", 0, 0, 0], ["Cu", "4c", 0, 0.5281, 0.25], ["Te", "4c", 0, 0.9183, 0.25], ["Se", "8f", 0, 0.3719, 0.5721]], "relaxed_in": "r²SCAN+rVV10", "before_relaxation": {"source": "a calculated one from the Open Quantum Materials Database", "space_group": "Cmcm", "cell": {"a": 4.292, "b": 14.687, "c": 11.418}, "sites": [["Ba", "4c", 0, 0.2297, 0.25], ["Sm", "4a", 0, 0, 0], ["Cu", "4c", 0, 0.526, 0.25], ["Te", "4c", 0, 0.9162, 0.25], ["Se", "8f", 0, 0.3743, 0.5728]]}}, "values": {"formation_energy_eV_per_atom": -1.7, "energy_above_hull_meV_per_atom": 30, "band_gap_eV": 0.94, "gap_is_direct": false, "least_direct_gap_eV": 1.1, "density_g_per_cm3": 6.12, "volume_Å3_per_atom": 28.81, "magnetic_order_without_4f_moments": "none", "formation_energy_with_spin_orbit_eV_per_atom": -1.691, "band_gap_with_spin_orbit_eV": 0.85, "least_direct_gap_with_spin_orbit_eV": 0.99, "dimensions_of_bonding": 3, "is_polar": false, "nearest_neighbours_Å": {"Cu–Se": 2.47, "Cu–Te": 2.65, "Sm–Se": 2.93, "Ba–Se": 3.28}, "neighbours": {"Ba": "6 Se (4 at 3.28 and 2 at 4.16 Å), 2 Te at 3.43 Å and 2 Cu at 3.62 Å", "Sm": "4 Se at 2.93 Å and 2 Te at 3.06 Å [SmSe₄Te₂ octahedron]", "Cu": "2 Se at 2.47 Å and 2 Te at 2.65 Å [CuSe₂Te₂ tetrahedron]", "Te": "2 Cu at 2.65 Å (107° apart), 2 Sm at 3.06 Å and 2 Ba at 3.43 Å", "Se": "1 Cu at 2.47 Å, 2 Sm at 2.93 Å and 3 Ba (2 at 3.28 and 1 at 4.16 Å)"}, "shortest_distances_of_other_pairs_Å": {"Sm–Cu": 3.56}, "lowest_mixture_of_other_formulas": [{"formula": "BaSmCuSe3", "space_group": "Cmcm", "share_of_atoms": 0.667, "formation_energy_eV_per_atom": -1.851, "structure_is_by_analogy": true}, {"formula": "BaSmCuTe3", "space_group": "Cmcm", "share_of_atoms": 0.333, "formation_energy_eV_per_atom": -1.486, "structure_is_by_analogy": true}], "energy_above_that_mixture_meV_per_atom": 30}, "notes_on_the_results": {"notes": ["Through its 2 Te and 6 Se, Ba shares faces with 2 Ba, edges with 4 Ba, 6 Sm and 3 Cu, and corners with 4 Sm and 4 Cu. Through its 2 Te and 4 Se, Sm shares edges with 6 Ba, 2 Sm and 4 Cu, and corners with 4 Ba and 2 Sm (Sm–Te–Sm 135°). Through its 2 Te and 2 Se, Cu shares edges with 3 Ba and 4 Sm, and corners with 4 Ba and 2 Cu (Cu–Te–Cu 107°).", "The formation energy is relative to bcc Ba, rhombohedral Sm, fcc Cu, trigonal Te and trigonal Se.", "No moments survive from a start with parallel spins.", "The band gap is indirect, from Γ to the zone-boundary point k = (0, 1, 0). The least direct gap lies at the zone-boundary point k = (0, 1, 0). Here k is in the reciprocal axes of the conventional cell.", "In VASP's r²SCAN, the gap with spin–orbit coupling is 0.88 eV, against 0.97 eV without it."], "on_the_method": {"known_error": "On compounds with a large volume per atom in our tests, it missed measured formation enthalpies by 0.06 eV per atom and volumes by 1.7% on average. Its competing phases and elements may have used any of our builds. Put on one zero, their energies agreed within 0.13 meV per atom in nine of ten, but about one magnetic run in fifty ended in another state."}}, "run_times": {"relaxation_and_ground_state": ["The learned potential PET-OMat, first guess at the structure, which DFT may not use (12 atoms): 7 s on 4 vCPUs (Intel Xeon).", "Our DFT code, r²SCAN+rVV10 single point, 2 runs (12 atoms): 14 s (24 k-points, spin-polarised) and 14 s (108 k-points) on 4 vCPUs (AMD EPYC).", "Our DFT code, r²SCAN+rVV10 relaxation (12 atoms, 81 k-points, 5 steps): 9 s on 16 vCPUs (AMD EPYC).", "Our DFT code, r²SCAN+rVV10 single point with band energies (12 atoms, 24 k-points, bands at 57 k-points): 8 s on 16 vCPUs (AMD EPYC).", "Our DFT code, r²SCAN+rVV10 single point with band energies (12 atoms, 24 k-points, bands at 8 k-points): 9 s on 4 vCPUs (AMD EPYC)."]}}